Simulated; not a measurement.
{"formula": "BaTiO3", "space_group": "P4mm", "property": "point defect", "of": {"defect": "Mo on Ti's site"}, "method": {"name": "DD-RSH-CAM supercell at one k-point, with the atoms relaxed from where r²SCAN left them after a search in PBEsol, and corrected for its size, with r²SCAN's changes of energy in a larger supercell of 130 atoms", "program": "VASP 6.6.1, with our DFT code for the band gap and the permittivities, and pydefect 0.10.1 for the correction", "known_error": "Only four levels of V to Ni in semiconductors were checked, which were 0.5 eV from measured ones on average and up to 1.2; those tests had no larger supercell, no relaxation in the hybrid and no 4d or 5d guest. This method failed a later check on impurities of many sorts, though it would have passed without the cases in Ge. It missed 6 of 24 measured levels, and we allowed at most a fifth. With each missed one put at a band edge, it was off by 19% of the gap on average, and a guess of mid-gap by 28%. That leaves out 82 more, which it hadn't settled or hadn't been run for. Of the 17 in hosts other than Ge it missed 3, and was off by 14%, against that guess's 25%."}, "notes": ["Charges from +2 to −4 were calculated, in a supercell of 60 atoms whose images lie 9.8 Å apart. There, at one mean-value k-point, away from Γ, VASP relaxed 30 defect structures with PBEsol, and then, with r²SCAN, the best at each charge that the defect held. A relaxation stops, often at its first step in the second functional, once it is predicted to gain under 4 meV more in the first or 8 meV in the second, and that gain is counted. One that runs out of steps may have up to 50 meV left. The size correction (after Kumagai and Oba) uses a static permittivity taken as 21 to over 200 by axis. In our DFT code's perturbation theory with r²SCAN a polar vibration is imaginary, at 129i cm⁻¹, so the crystal has no static permittivity of its own, and that vibration is taken as real and very soft.", "Each charge's spin was chosen at a k-point that splits degenerate levels, and in PBEsol unless another came close there, so a higher one may be the true one. Only the nearest neighbours are listed, so longer bonds may be left out.", "The remaining notes are on the crystal's structure and ground state.", "The gap in r²SCAN is typically 20 to 30% too narrow, by our tests."], "caution": "Some of these results are doubtful; see the notes after them.", "values": {"host_band_gap_eV": 4.34, "stable_charges": null, "transition_levels": [{"charges": "+2/+1", "above_valence_band_eV": null, "below_conduction_band_eV": null}, {"charges": "+1/-1", "above_valence_band_eV": null, "below_conduction_band_eV": null}, {"charges": "-1/-3", "above_valence_band_eV": null, "below_conduction_band_eV": null}]}, "structure": {"cell": {"a": 3.972, "c": 4.113}, "sites": [["Ba", "1a", 0, 0, 0], ["Ti", "1b", 0.5, 0.5, 0.4819], ["O", "1b", 0.5, 0.5, 0.0391], ["O", "2c", 0.5, 0, 0.5222]], "relaxed_in": "r²SCAN", "starting_structure": "a measured one from the Crystallography Open Database"}, "ground_state": {"method": "r²SCAN", "program": "our DFT code", "energy_above_hull_meV_per_atom": 0, "magnetic_order": "none"}, "notes_on_the_results": {"notes": ["By its imaginary polar vibration the perfect crystal would distort at 0 K, and these numbers are for the undistorted form.", "VASP then relaxed the perfect cell and nine of the defect's structures in DD-RSH-CAM, on the same lattice. The perfect cell's atoms moved by up to 0.03 Å, which gained 0.13 eV, and the defect's structures were given the same moves beforehand. The valence-band top is the perfect cell's highest level, moved by r²SCAN's step from its k-point to the true top. The gap of 4.34 eV is DD-RSH-CAM's by our DFT code on r²SCAN's structure, plus the 0.06 eV by which relaxing widened it at the cell's k-point. DD-RSH-CAM's share of exact exchange falls from 100% at short range to 18% at long range, which is the inverse of the crystal's electronic permittivity, and is half way between at 0.3 Å. Where a band edge is made of d levels whose shell isn't full, DD-RSH-CAM's gap can be far too wide: by 1 to 3 eV in the monoxides from MnO to NiO (Liu et al., 2020, J. Phys.: Condens. Matter 32, 015502). In our tests it is 0.7 eV too wide in TiO₂, whose shell is empty, and in LiCoO₂, whose cobalt has no moment, it is 6.5 eV where HSE06 gives 4.2.", "With r²SCAN, VASP also relaxed the states that are stable or nearly so in a larger supercell, of 130 atoms whose images lie 12.6 Å apart, and corrected them likewise. That changed their energies by +0.09 eV at +2, −0.02 eV at +1, −0.07 eV at 0 and −0.06 eV at −1. DD-RSH-CAM wasn't run in that cell, and its energies at those charges are given the same changes. A still larger cell might move a level by up to as much again, either way.", "As the Fermi level rises through the gap, the defect's charge seems to go from +2 to +1, then −1, then −3. (+2/+1) isn't settled, and came out 2.68 eV above the valence-band top and 1.66 eV below the conduction-band bottom. (+1/−1) isn't settled, and came out 2.97 eV above the valence-band top and 1.37 eV below the conduction-band bottom. It takes more than one electron at once, but there the charge 0 lies 0.02 eV higher, so near that a negative U isn't shown. (−1/−3) isn't settled, and came out 3.01 eV above the valence-band top and 1.33 eV below the conduction-band bottom. It takes more than one electron at once (negative U), and there the charge −2 lies 0.47 eV higher.", "Counting from the valence-band top, the study from r²SCAN's energies, in HSE06's gap of 3.3 eV, has (+2/+1) at 2.47 eV; (+1/−1) at 2.73 eV. That puts (+2/+1) 0.85 eV and (+1/−1) 0.58 eV below HSE06's conduction-band bottom. That study's energy at a charge of +1 isn't plain r²SCAN's, whose self-interaction tends to spread a carrier. The trapped electron's energy is taken from its orbital, as calculated in the same structure without that carrier.", "At a charge of +2, it has 5 O at 1.78 to 1.90 Å, where Ti had 5 O at 1.78 to 2.00 Å. At a charge of +1, with one unpaired electron and 77% of the atoms' spin on one Mo, it has 6 O at 1.86 to 2.22 Å, where Ti had 6 O at 1.78 to 2.33 Å. At a charge of −1, with three unpaired electrons and 89% of the atoms' spin on one Mo, it has 6 O at 2.09 to 2.17 Å, where Ti had 6 O at 1.78 to 2.33 Å. At a charge of −3, with one unpaired electron and 55% of the atoms' spin on one Mo, it has 6 O at 2.07 to 2.16 Å, where Ti had 6 O at 1.78 to 2.33 Å.", "In DD-RSH-CAM some of the charge is in a band at a charge of −4, so that state is left out.", "The defect's own relaxation in DD-RSH-CAM gained 0.08 eV at +2, 0.04 eV at +1, 0.05 eV at 0, 0.15 eV at −1, 1.36 eV at −2 and 1.32 eV at −3. With self-interaction taken out, the study in r²SCAN traps an electron 0.85 eV from the conduction-band bottom, at a charge of +1. Methods can differ by half an eV or more on such a carrier, even on one structure.", "The following capture's numbers are only for information, and aren't settled, since one of its two states isn't counted as stable. At a charge of −3 the defect can capture a hole from the valence-band top, which frees 2.54 eV. The atoms then move, by 2.4 amu^½ Å in mass-weighted distance, and give 0.28 eV to phonons, so the emission peaks at 2.26 eV. By the forces that set off that motion, the phonons' mean energy is 77 meV, and so the Huang–Rhys factor is 3.6. That makes the band 0.35 eV wide at half its height in the cold, and 0.36 eV at 300 K. The two states' parabolas cross 4.6 eV up, which is the classical barrier to capture without light. Any error in DD-RSH-CAM's gap passes into these energies. This capture is at the level (−2/−3), 2.54 eV above the valence-band top and 1.80 eV below the conduction-band bottom. That isn't among the levels above, since the state at a charge of −2 misses being stable by 0.47 eV where it comes nearest. In that state, with two unpaired electrons and 68% of the atoms' spin on one Mo, it has 6 O at 2.09 to 2.15 Å, where Ti had 5 O at 1.78 to 2.00 Å.", "Where Mo has a partly filled d or f shell, its levels are less sure, since its starting structures and spins come from semilocal functionals, and a hybrid too can misplace such a shell. At a charge of −3 the host's own atoms have taken moments in the hybrid, which the runs without spin lack. That can make it far too stable, so these levels and energies can't be trusted.", "Another form of this crystal is 2 meV per atom lower, so this one may be unstable to a distortion that this supercell can't hold.", "This defect has settled charges or levels only in r²SCAN, so no other functional confirms them."]}, "run_times": {"this_property": ["Our DFT code, r²SCAN DFPT permittivity and Born charges with their ground state (5 atoms, 250 k-points, further k-points of its own for the field's response): 17 s on 4 vCPUs (Intel Xeon).", "Our DFT code, RPA@r²SCAN dielectric matrix at one q-point with its ground state (5 atoms, 8 k-points, 582 empty bands, 150 eV screening cutoff): 5 s on 4 vCPUs (AMD EPYC).", "Our DFT code, DD-RSH-CAM single point (5 atoms, 128 k-points): 12 s on 16 vCPUs (AMD EPYC).", "Our DFT code, r²SCAN single point (5 atoms, 128 k-points): 5 s on 4 vCPUs (AMD EPYC).", "Our DFT code, HSE06 single point (5 atoms, 128 k-points): 11 s on 16 vCPUs (AMD EPYC).", "Our DFT code, r²SCAN single point with band energies (5 atoms, 250 k-points, bands at 4 k-points): 5 s on 4 vCPUs (AMD EPYC).", "Our DFT code, r²SCAN DFPT Γ-point phonons, permittivity and Born charges with their ground state (5 atoms, 250 k-points, further k-points of its own for the field's response): 31 s on 4 vCPUs (Intel Xeon).", "pydefect, finite-size charge corrections, 52 runs: 2 to 6 s each on 4 vCPUs, summing to 2.4 min.", "Its runs, timed or not, include those on the perfect crystal, and the semilocal search for the defect's structures."]}}